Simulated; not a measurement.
{"formula": "RbGaBiH", "space_group": "P3m1", "property": "refractive index and optical absorption", "method": {"name": "r²SCAN+rVV10 by independent particles, moved to HSE06's gap, without excitons, local fields, phonons or spin–orbit coupling", "program": "dft"}, "notes": ["The remaining notes are on the crystal's structure and ground state.", "Without spin–orbit coupling, the gap in r²SCAN+rVV10 of a compound of Pb, Bi or Po can be far wider than the real one, as it is in PbTe and Bi₂Te₃.", "With spin–orbit coupling a gap in r²SCAN+rVV10 is usually too narrow, so it needn't be nearer the real one than the gap without."], "caution": "Some of these results are doubtful; see the notes after them.", "structure": {"cell": {"a": 4.494, "c": 6.188}, "sites": [["Rb", "1a", 0, 0, 0], ["Ga", "1b", "1/3", "2/3", 0.3976], ["Bi", "1c", "2/3", "1/3", 0.5541], ["H", "1b", "1/3", "2/3", 0.1344]], "relaxed_in": "r²SCAN+rVV10", "starting_structure": "a calculated one from the Alexandria database"}, "values": {"refractive_index_at_589_nm": null, "onset_of_direct_absorption_at_1_per_μm_eV": null}, "ground_state": {"method": "r²SCAN+rVV10", "program": "dft", "energy_above_hull_meV_per_atom": 0, "magnetic_order": "none"}, "notes_on_the_results": {"notes": ["The unshifted direct gap is under 0.15 eV. The dipoles grow as one over that gap, and a shift doesn't shrink them, so the absorption near the edge can be far too high. So none of the figures in these notes is given as a value.", "Optical spectrum by independent particles, in the DFT code with r²SCAN+rVV10, without excitons, local fields, phonons or spin–orbit coupling. Every transition is moved up by 0.24 eV, which makes the least direct gap 0.36 eV, as in HSE06. That is also its band gap.", "The transition across r²SCAN+rVV10's least direct gap, at A, is allowed: its Kane energy 2|p|²/m is 11.31 eV, as a mean over polarisations (17 across c and 0.00 along c). That is summed over the 2 transitions within about 0.03 eV of the lowest.", "Averaged over polarisations, absorption reaches 1 per μm (10⁴ cm⁻¹) at 0.37 eV, which is 0.01 eV above the band gap of 0.36 eV, and 10 per μm at 1.05 eV. At 589 nm (2.10 eV) it is 13 per μm.", "Some polarisation reaches 1 per μm at 0.36 eV, and at 1.87 eV all of them do, a spread of 1.51 eV. By axis, it is first reached at 0.36 eV across c and 1.87 eV along c.", "Up to 7 eV, the mean ε₂, smoothed by 0.1 eV, has peaks of 6.0 at 1.1 eV, 13 at 3.2 eV, 9.2 at 4.9 eV and 7.6 at 5.9 eV.", "With the ions held, the mean permittivity is 13.18 in the static limit, for a long-wave index of 3.63 and a birefringence of 1.693. At 589 nm the mean refractive index is 3.14 (3.37 across c and 2.64 along c), with a birefringence of 0.739. That photon's energy lies above the direct gap, so the index there is the real part of a complex one, and can change fast with the wavelength. The mean index rises by 0.5675 from 656 to 486 nm, for an Abbe number of 3.8, which doesn't count, since the crystal absorbs at or near those wavelengths.", "Sunlight (AM1.5G) offers 67.6 mA/cm² above the band gap of 0.36 eV, of which a film 500 nm thick on a mirror, with no reflection at its front, absorbs 67.2. With only the radiative loss of a perfect absorber with that gap, the film's efficiency would be 7.5%.", "The shift exceeds the gap that it corrects, so the strength of the absorption near the edge is uncertain. With Bi, spin–orbit coupling could lower the edge by anything from almost nothing to about 1.2 eV, and no value from this spectrum is corrected for that. If p, d or f levels of Bi form a band edge, spin–orbit coupling mixes them, which can shrink the spread between polarisations."], "on_the_method": {"known_error": "Our tests don't cover a spectrum that fails its checks."}}, "run_times": {"this_property": ["HSE06 single point (4 atoms, 144 k-points): 20 s on 16 vCPUs (Intel Xeon).", "HSE06 single point with band energies, 2 runs (4 atoms, 144 k-points, bands at 3 k-points): 8 to 13 s each on 16 vCPUs.", "r²SCAN+rVV10 single point with independent-particle optics (4 atoms, 384 k-points, 40 bands, k·p interpolation between the k-points): 25 s on 4 vCPUs (Intel Xeon).", "r²SCAN+rVV10 single point with independent-particle optics (4 atoms, 384 k-points, 1 k-point for the optics, 6 empty bands): 13 s on 4 vCPUs (Intel Xeon).", "Together these used 13 vCPU-minutes."]}}